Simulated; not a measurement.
{"formula": "Sr6In2ON", "space_group": "Fm-3m", "property": "electric field gradients and quadrupole couplings", "method": {"name": "r²SCAN+rVV10", "program": "dft", "known_error": "In our tests on 74 crystals, none a known magnet or with a U, 83 quadrupole couplings lay typically 10% from the measured ones, but small ones can be far off, and in four salts with nearly degenerate d orbitals Fe's Mössbauer splittings were mostly 1.6 to 3 times too large."}, "notes": ["The gradients are for atoms at rest. Vzz is the tensor's principal value of largest size. A coupling is the size of eQVzz/h, for the isotope's tabulated quadrupole moment Q (Stone, IAEA, INDC(NDS)-0833, 2021).", "Spin–orbit coupling is left out, which can move the gradients at and beside In. In our tests it moved some heavy elements' by next to nothing, and Bi's in Bi₂Se₃ by over half.", "The gradients are those of the magnetic state, whose order, uneven filling of the orbitals or slight distortion can give a site a gradient or an asymmetry that the structure's symmetry forbids. Where it makes a site's atoms differ, the largest is given. An NQR line leaves out the hyperfine field of that order, which would split it.", "The remaining notes are on the crystal's structure and ground state.", "r²SCAN+rVV10 can choose the wrong magnetic order, or give one to a crystal that really has none."], "caution": "The crystal's structure or ground state is in some doubt; see the notes after the results.", "structure": {"cell": {"a": 10.435}, "sites": [["Sr", "24e", 0.252, 0, 0], ["In", "8c", 0.25, 0.25, 0.25], ["O", "4a", 0, 0, 0], ["N", "4b", 0.5, 0.5, 0.5]], "relaxed_in": "r²SCAN+rVV10", "starting_structure": "a calculated one from the Alexandria database"}, "values": {"sites": {"Sr": {"Vzz_1e21_V_per_m2": -12.7, "asymmetry": 0.03, "Vzz_axis": "along ⟨100⟩ (along its bonds to N and O)", "isotope": "87Sr", "quadrupole_coupling_size_MHz": 93.9, "highest_NQR_line_MHz": 15.6}, "In": {"Vzz_1e21_V_per_m2": 1.35, "asymmetry": 0.0, "isotope": "115In", "quadrupole_coupling_size_MHz": 25.3, "highest_NQR_line_MHz": 4.22}, "O": {"Vzz_1e21_V_per_m2": -0.161, "asymmetry": 0.0, "isotope": "17O", "quadrupole_coupling_size_MHz": 0.099, "highest_NQR_line_MHz": 0.03}, "N": {"Vzz_1e21_V_per_m2": 0.26, "asymmetry": 0.0, "isotope": "14N", "quadrupole_coupling_size_MHz": 0.126, "highest_NQR_line_MHz": 0.095}}}, "ground_state": {"method": "r²SCAN+rVV10", "program": "dft", "energy_above_hull_meV_per_atom": 0, "magnetic_order": "antiferromagnetic"}, "notes_on_the_results": {"notes": ["Among the atoms of Sr, Vzz lies along 3 different directions.", "The remaining notes are on the crystal's structure and ground state.", "In its magnetic order, a distortion strains the crystal by up to 0.4% and shifts atoms by up to 0.03 Å, which is averaged out in the structure that is given.", "In r²SCAN+rVV10, a gap as narrow as this crystal's is often half the real one, or less."]}, "run_times": {"this_property": ["r²SCAN+rVV10 single point with electric field gradients (20 atoms, 64 k-points, spin-polarised): 34 s on 16 vCPUs (AMD EPYC)."]}}